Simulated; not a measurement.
{"formula": "Nd2Ti2O7", "space_group": "P2_1", "property": "relaxed structure and ground state", "method": {"name": "PBE", "program": "our DFT code", "in_general": "The crystal is relaxed with density functional theory in our DFT code, a plane-wave PAW code, using PBE, a GGA functional, with spin. DFT starts from a learned potential's guess (PET-MAD or PET-OMat) where that lies near the starting structure, and from the starting structure too where the guess goes far. A few collinear magnetic orders are tried wherever a moment survives, and the relaxation keeps the starting symmetry unless such an order lowers it. All this is at 0 K, for perfectly ordered crystals, without zero-point energy, spin–orbit coupling, a Hubbard U or long-range dispersion forces.", "caveats": ["Holding 4f in the core can leave false steps in formation energy against La and Lu, which keep it in the valence. We haven't measured them in PBE. A frozen 4f shell overstates the lanthanides' contraction. In our r²SCAN tests against measured cells, insulators' volumes were typically 2% too large with Pr or Nd and 1 to 2% too small with Dy to Tm, against 0.5% too large with Y, La or Lu.", "Our PAW files hold the 4f electrons of Nd in the core, as those of a trivalent ion, so its 4f moments and levels are left out unless a method treats that shell by name."]}, "notes": ["Nd is calculated as trivalent, with its 4f electrons held in the core, so their moment and levels are left out. Its PAW file is pslibrary's, regenerated by Quantum ESPRESSO 7.5's atomic code with an added f projector that was set by agreement with VASP.", "Holding 4f in the core can leave false steps in formation energy against La and Lu, which keep it in the valence. We haven't measured them in PBE. A frozen 4f shell overstates the lanthanides' contraction. In our r²SCAN tests against measured cells, insulators' volumes were typically 2% too large with Pr or Nd and 1 to 2% too small with Dy to Tm, against 0.5% too large with Y, La or Lu."], "values": {"volume_Å3_per_atom": 12.71, "density_g_per_cm3": 5.89, "formation_energy_eV_per_atom": -3.275, "band_gap_eV": 3.02, "least_direct_gap_eV": 3.02, "magnetic_order_without_4f_moments": "none"}, "structure": {"cell": {"a": 7.693, "b": 5.527, "c": 13.299, "beta": 98.42}, "sites": [["Nd", "2a", 0.1452, 0, 0.0693], ["Nd", "2a", 0.2307, 0.6049, 0.4152], ["Nd", "2a", 0.2823, 0.1182, 0.624], ["Nd", "2a", 0.351, 0.5727, 0.8816], ["Ti", "2a", 0.032, 0.5999, 0.6219], ["Ti", "2a", 0.0702, 0.0707, 0.8205], ["Ti", "2a", 0.414, 0.5616, 0.1738], ["Ti", "2a", 0.4712, 0.1018, 0.3754], ["O", "2a", 0.0199, 0.9223, 0.6824], ["O", "2a", 0.0466, 0.3467, 0.5221], ["O", "2a", 0.0765, 0.8034, 0.905], ["O", "2a", 0.1186, 0.4097, 0.7289], ["O", "2a", 0.1314, 0.2875, 0.9279], ["O", "2a", 0.1733, 0.6669, 0.1918], ["O", "2a", 0.2221, 0.0467, 0.3883], ["O", "2a", 0.2731, 0.6985, 0.593], ["O", "2a", 0.3278, 0.006, 0.8061], ["O", "2a", 0.3716, 0.2785, 0.1133], ["O", "2a", 0.4105, 0.7702, 0.0588], ["O", "2a", 0.4301, 0.4251, 0.3193], ["O", "2a", 0.4652, 0.3478, 0.5241], ["O", "2a", 0.4952, 0.4129, 0.7316]], "relaxed_in": "PBE", "starting_structure": "a measured one from the Crystallography Open Database", "before_relaxation": {"space_group": "P2_1", "cell": {"a": 7.675, "b": 5.464, "c": 13.002, "beta": 98.52}, "sites": [["Nd", "2a", 0.1452, 0, 0.075], ["Nd", "2a", 0.2282, 0.5898, 0.4069], ["Nd", "2a", 0.2805, 0.0981, 0.6186], ["Nd", "2a", 0.3513, 0.5608, 0.887], ["Ti", "2a", 0.0334, 0.5855, 0.6184], ["Ti", "2a", 0.0757, 0.0625, 0.8209], ["Ti", "2a", 0.4148, 0.5558, 0.1749], ["Ti", "2a", 0.4702, 0.0869, 0.3793], ["O", "2a", 0.0253, 0.9017, 0.6845], ["O", "2a", 0.0409, 0.3184, 0.5204], ["O", "2a", 0.0774, 0.7931, 0.906], ["O", "2a", 0.1133, 0.3896, 0.7285], ["O", "2a", 0.1269, 0.2816, 0.9298], ["O", "2a", 0.1746, 0.6526, 0.1954], ["O", "2a", 0.2248, 0.0368, 0.3923], ["O", "2a", 0.2725, 0.6719, 0.5911], ["O", "2a", 0.326, 0.0028, 0.8067], ["O", "2a", 0.3756, 0.2769, 0.1078], ["O", "2a", 0.4073, 0.7676, 0.0586], ["O", "2a", 0.4338, 0.4062, 0.3188], ["O", "2a", 0.4694, 0.3203, 0.519], ["O", "2a", 0.4999, 0.3955, 0.7305]]}}, "measured": ["Measured at 293 K: a = 7.675 Å, b = 5.464 Å, c = 13.002 Å and β = 98.52° (Ishizawa et al., Acta Crystallographica E, 2013; COD 2237725). The relaxed volume is 3.7% larger. In the measured cell, the relaxed fractional coordinates put every atom within 0.11 Å of its measured place."], "notes_on_the_results": {"notes": ["Relaxed Nd₂Ti₂O₇: space group P2_1, 44 atoms in the primitive cell, 12.71 Å³ per atom, 5.89 g/cm³", "Neighbours: Nd1 has 7 O at 2.33 to 2.45 Å. Nd2 has 9 O at 2.35 to 2.96 Å [1 more O at 3.11 Å]. Nd3 has 9 O (8 at 2.36 to 2.59 and 1 at 3.13 Å) [3 more O at 3.23 to 3.32 Å]. Nd4 has 8 O at 2.41 to 2.66 Å [1 more O at 3.29 Å]. Ti1, Ti3 and Ti4 have 6 O (5 at 1.77 to 2.06 and 1 at 2.36 to 2.41 Å) [TiO₆ octahedron, uneven bonds, angles 77 to 105°]. Ti2 has 6 O at 1.85 to 2.29 Å [TiO₆ octahedron, uneven bonds, angles 81 to 102°]. O1, O8, O9 and O12 have 2 Ti at 1.94 to 2.06 Å (133 to 157° apart) and 2 Nd at 2.35 to 2.59 Å. O2 and O13 have 2 Ti (1 at 1.94 to 1.95 and 1 at 2.36 to 2.41 Å) and 3 Nd at 2.43 to 2.75 Å. O3, O5 and O11 have 1 Ti at 1.85 to 1.91 Å and 3 Nd at 2.43 to 2.58 Å. O4 and O14 have 2 Ti (1 at 1.81 to 1.82 and 1 at 2.29 to 2.36 Å) and 2 Nd at 2.58 to 2.66 Å. O6 has 2 Ti at 1.93 and 1.99 Å (145° apart) and 2 Nd at 2.45 and 2.96 Å. O7 has 2 Ti at 1.96 and 1.97 Å (160° apart) and 3 Nd (1 at 2.47, 1 at 3.11 and 1 at 3.13 Å). O10 has 1 Ti at 1.77 Å and 2 Nd at 2.33 and 2.41 Å. The shortest Nd–Ti distance is 3.28 Å, Ti–Ti 3.67 Å and Nd–Nd 3.85 Å.", "Formation energy: −3.275 eV per atom, from double hcp Nd (space group P6_3/mmc), hcp Ti (space group P6_3/mmc) and O₂ molecules.", "Magnetism: no moments survive from a start with parallel spins. Nd's 4f moment is left out, since its 4f electrons are held in the core.", "Band gap (PBE): 3.02 eV, direct, at Γ."]}, "run_times": {"this_calculation": ["The learned potential PET-OMat, first guess at the structure, which DFT may not use (44 atoms): 14 s on 4 vCPUs (AMD EPYC).", "Our DFT code, PBE single point, 2 runs (44 atoms): 26 s (18 k-points, spin-polarised) and 45 s (80 k-points) on 16 vCPUs.", "Our DFT code, PBE relaxation (44 atoms, 18 k-points, 10 steps): 2.6 min on 16 vCPUs (Intel Xeon).", "Our DFT code, PBE single point with band energies (44 atoms, 18 k-points, bands at 71 k-points): 72 s on 16 vCPUs (AMD EPYC).", "Our DFT code, PBE single point with band energies (44 atoms, 18 k-points, bands at 6 k-points): 63 s on 4 vCPUs (AMD EPYC).", "Together these used 84 vCPU-minutes."]}}